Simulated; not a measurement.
{"series": "on amorphous InGaZnO₄ with 6.9 OH per nm²: first a precursor of Si binds at O–H and loses NMe₂ as HNMe₂; and in this step H₂O replaces the grafted group's NMe₂ with OH, releasing HNMe₂", "what_changes": "the rest of the precursor", "about": "These values are gathered from the members' own records, and the series may have further members that aren't given here. A pair of members is compared in the methods that have both. The methods disagree on it if two put it in opposite orders, each by more than any stated margin, and it's otherwise too close to tell if one is within that margin. Signs are counted likewise. A percentage is null where the mean size is within the margin. Agreement between methods doesn't show that they're right.", "quantities": [{"quantity": "the barrier from the lowest earlier minimum on the surface to the saddle, in eV", "methods_and_checks": ["Plane-wave PAW DFT on slabs in VASP 6.6.1, with no zero-point terms. A learned potential proposed the structures, r²SCAN+rVV10 converged them, and any other method is a single point on those. This sort of step missed our check against measurements. Against 4 measured apparent activation energies, of silanes with silica's OH and of water with Al–CH₃, with zero-point terms added, r²SCAN+rVV10 was off by 0.27 eV on average (31% of their mean size), and too low in 2. On the same structures the error was 0.26 eV (30%) in HSE06-D3(BJ), 0.28 eV (33%) in rev-vdW-DF2, 0.48 eV (56%) in RPBE. Of 5 differences over 0.3 eV between those cases, r²SCAN+rVV10 had the right sign in 3, and was off by 0.45 eV (55%) on average. One reference was measured in supercritical CO₂, and one is our slope through two measured rates. No barrier of a metal precursor, or on a nitride, was checked. As a rough test of energies, one molecule's ligand exchanges in r²SCAN+rVV10 released this share of a whole cycle's measured heat, which includes the film's condensation: 72% for Al₂O₃. These checks, and any counts of repeated searches, are from calculations in our DFT code, another code. On our DFT code's structures for 81 cases, VASP's barriers and energies differed from that code's by a mean 0.016 eV in r²SCAN+rVV10 (1.4% of their mean size), by 0.009 eV or less in HSE06-D3(BJ) and RPBE (under 1%), and by 0.031 eV in rev-vdW-DF2 (3%). In the 38 quickest of 64 cases that were repeated whole, r²SCAN+rVV10's values differed by a median 0.013 eV (1%). But three of those searches ended with another path or site, and had values up to fourfold, or 1.5 eV, apart. RPBE has no dispersion term, so can put a state that dispersion binds, as it does a large adsorbed molecule, far too high. The methods' agreement is therefore also counted without it."], "members": [{"member": "SiH(NMe₂)₃", "note": "Its own record lists a doubt. It lies at whichever site of one amorphous patch its own search chose, so a difference from another member can be that of their sites.", "r²SCAN+rVV10": 0.82, "HSE06-D3(BJ)": 0.78, "rev-vdW-DF2": 0.71, "RPBE": 0.21}, {"member": "SiMe₂(NMe₂)₂", "note": "Its own record lists a doubt. It lies at whichever site of one amorphous patch its own search chose, so a difference from another member can be that of their sites.", "r²SCAN+rVV10": 0.96, "HSE06-D3(BJ)": 1.04, "rev-vdW-DF2": 0.98, "RPBE": 1.11}], "agreement": {"margin": 0.03, "all methods but RPBE": {"on_each_member's_sign": {"agree": 2, "disagree": 0}, "on_each_pair's_order": {"agree": 1, "disagree": 0}}, "all methods": {"on_each_member's_sign": {"agree": 2, "disagree": 0}, "on_each_pair's_order": {"agree": 1, "disagree": 0}}, "HSE06-D3(BJ) against r²SCAN+rVV10": {"on_each_member's_sign": {"agree": 2, "disagree": 0}, "on_each_pair's_order": {"agree": 1, "disagree": 0}, "mean_difference": 0.02, "mean_absolute_difference_as_percent_of_the_mean_size": 6.7, "mean_absolute_difference_in_changes_between_members_as_percent_of_their_mean_size": 85.7}, "rev-vdW-DF2 against r²SCAN+rVV10": {"on_each_member's_sign": {"agree": 2, "disagree": 0}, "on_each_pair's_order": {"agree": 1, "disagree": 0}, "mean_difference": -0.045, "mean_absolute_difference_as_percent_of_the_mean_size": 7.3, "mean_absolute_difference_in_changes_between_members_as_percent_of_their_mean_size": 92.9}, "RPBE against r²SCAN+rVV10": {"on_each_member's_sign": {"agree": 2, "disagree": 0}, "on_each_pair's_order": {"agree": 1, "disagree": 0}, "mean_difference": -0.23, "mean_absolute_difference_as_percent_of_the_mean_size": 42.7, "mean_absolute_difference_in_changes_between_members_as_percent_of_their_mean_size": 542.9}}}, {"quantity": "the largest rise on the whole way from the reactants to the products, any desorption included, in eV", "methods_and_checks": ["Plane-wave PAW DFT on slabs in VASP 6.6.1, with no zero-point terms. A learned potential proposed the structures, r²SCAN+rVV10 converged them, and any other method is a single point on those. This sort of step missed our check against measurements. Against 4 measured apparent activation energies, of silanes with silica's OH and of water with Al–CH₃, with zero-point terms added, r²SCAN+rVV10 was off by 0.27 eV on average (31% of their mean size), and too low in 2. On the same structures the error was 0.26 eV (30%) in HSE06-D3(BJ), 0.28 eV (33%) in rev-vdW-DF2, 0.48 eV (56%) in RPBE. Of 5 differences over 0.3 eV between those cases, r²SCAN+rVV10 had the right sign in 3, and was off by 0.45 eV (55%) on average. One reference was measured in supercritical CO₂, and one is our slope through two measured rates. No barrier of a metal precursor, or on a nitride, was checked. As a rough test of energies, one molecule's ligand exchanges in r²SCAN+rVV10 released this share of a whole cycle's measured heat, which includes the film's condensation: 72% for Al₂O₃. These checks, and any counts of repeated searches, are from calculations in our DFT code, another code. On our DFT code's structures for 81 cases, VASP's barriers and energies differed from that code's by a mean 0.016 eV in r²SCAN+rVV10 (1.4% of their mean size), by 0.009 eV or less in HSE06-D3(BJ) and RPBE (under 1%), and by 0.031 eV in rev-vdW-DF2 (3%). In the 38 quickest of 64 cases that were repeated whole, r²SCAN+rVV10's values differed by a median 0.013 eV (1%). But three of those searches ended with another path or site, and had values up to fourfold, or 1.5 eV, apart. RPBE has no dispersion term, so can put a state that dispersion binds, as it does a large adsorbed molecule, far too high. The methods' agreement is therefore also counted without it."], "members": [{"member": "SiH(NMe₂)₃", "note": "Its own record lists a doubt. It lies at whichever site of one amorphous patch its own search chose, so a difference from another member can be that of their sites.", "r²SCAN+rVV10": 1.12, "HSE06-D3(BJ)": 1.08, "rev-vdW-DF2": 1.01, "RPBE": 0.21}, {"member": "SiMe₂(NMe₂)₂", "note": "Its own record lists a doubt. It lies at whichever site of one amorphous patch its own search chose, so a difference from another member can be that of their sites.", "r²SCAN+rVV10": 0.96, "HSE06-D3(BJ)": 1.04, "rev-vdW-DF2": 0.98, "RPBE": 1.11}], "agreement": {"margin": 0.03, "all methods but RPBE": {"on_each_member's_sign": {"agree": 2, "disagree": 0}, "on_each_pair's_order": {"agree": 0, "disagree": 0, "too_close_to_tell": 1}}, "all methods": {"on_each_member's_sign": {"agree": 2, "disagree": 0}, "on_each_pair's_order": {"agree": 0, "disagree": 1}}, "HSE06-D3(BJ) against r²SCAN+rVV10": {"on_each_member's_sign": {"agree": 2, "disagree": 0}, "on_each_pair's_order": {"agree": 1, "disagree": 0}, "mean_difference": 0.02, "mean_absolute_difference_as_percent_of_the_mean_size": 5.8, "mean_absolute_difference_in_changes_between_members_as_percent_of_their_mean_size": 75.0}, "rev-vdW-DF2 against r²SCAN+rVV10": {"on_each_member's_sign": {"agree": 2, "disagree": 0}, "on_each_pair's_order": {"agree": 0, "disagree": 0, "too_close_to_tell": 1}, "mean_difference": -0.045, "mean_absolute_difference_as_percent_of_the_mean_size": 6.3, "mean_absolute_difference_in_changes_between_members_as_percent_of_their_mean_size": 81.2}, "RPBE against r²SCAN+rVV10": {"on_each_member's_sign": {"agree": 2, "disagree": 0}, "on_each_pair's_order": {"agree": 0, "disagree": 1}, "mean_difference": -0.38, "mean_absolute_difference_as_percent_of_the_mean_size": 51.0, "mean_absolute_difference_in_changes_between_members_as_percent_of_their_mean_size": 662.5}}}, {"quantity": "the saddle's energy from the gas, in eV", "methods_and_checks": ["Plane-wave PAW DFT on slabs in VASP 6.6.1, with no zero-point terms. A learned potential proposed the structures, r²SCAN+rVV10 converged them, and any other method is a single point on those. This sort of step missed our check against measurements. Against 4 measured apparent activation energies, of silanes with silica's OH and of water with Al–CH₃, with zero-point terms added, r²SCAN+rVV10 was off by 0.27 eV on average (31% of their mean size), and too low in 2. On the same structures the error was 0.26 eV (30%) in HSE06-D3(BJ), 0.28 eV (33%) in rev-vdW-DF2, 0.48 eV (56%) in RPBE. Of 5 differences over 0.3 eV between those cases, r²SCAN+rVV10 had the right sign in 3, and was off by 0.45 eV (55%) on average. One reference was measured in supercritical CO₂, and one is our slope through two measured rates. No barrier of a metal precursor, or on a nitride, was checked. As a rough test of energies, one molecule's ligand exchanges in r²SCAN+rVV10 released this share of a whole cycle's measured heat, which includes the film's condensation: 72% for Al₂O₃. These checks, and any counts of repeated searches, are from calculations in our DFT code, another code. On our DFT code's structures for 81 cases, VASP's barriers and energies differed from that code's by a mean 0.016 eV in r²SCAN+rVV10 (1.4% of their mean size), by 0.009 eV or less in HSE06-D3(BJ) and RPBE (under 1%), and by 0.031 eV in rev-vdW-DF2 (3%). In the 38 quickest of 64 cases that were repeated whole, r²SCAN+rVV10's values differed by a median 0.013 eV (1%). But three of those searches ended with another path or site, and had values up to fourfold, or 1.5 eV, apart. RPBE has no dispersion term, so can put a state that dispersion binds, as it does a large adsorbed molecule, far too high. The methods' agreement is therefore also counted without it."], "members": [{"member": "SiH(NMe₂)₃", "note": "Its own record lists a doubt. It lies at whichever site of one amorphous patch its own search chose, so a difference from another member can be that of their sites.", "r²SCAN+rVV10": 0.02, "HSE06-D3(BJ)": 0.04, "rev-vdW-DF2": -0.01, "RPBE": -0.14}, {"member": "SiMe₂(NMe₂)₂", "note": "Its own record lists a doubt. It lies at whichever site of one amorphous patch its own search chose, so a difference from another member can be that of their sites.", "r²SCAN+rVV10": 0.11, "HSE06-D3(BJ)": 0.35, "rev-vdW-DF2": 0.2, "RPBE": 0.88}], "agreement": {"margin": 0.03, "all methods but RPBE": {"on_each_member's_sign": {"agree": 1, "disagree": 0, "too_close_to_tell": 1}, "on_each_pair's_order": {"agree": 1, "disagree": 0}}, "all methods": {"on_each_member's_sign": {"agree": 1, "disagree": 1}, "on_each_pair's_order": {"agree": 1, "disagree": 0}}, "HSE06-D3(BJ) against r²SCAN+rVV10": {"on_each_member's_sign": {"agree": 1, "disagree": 0, "too_close_to_tell": 1}, "on_each_pair's_order": {"agree": 1, "disagree": 0}, "mean_difference": 0.13, "mean_absolute_difference_as_percent_of_the_mean_size": 200.0, "mean_absolute_difference_in_changes_between_members_as_percent_of_their_mean_size": 244.4}, "rev-vdW-DF2 against r²SCAN+rVV10": {"on_each_member's_sign": {"agree": 1, "disagree": 0, "too_close_to_tell": 1}, "on_each_pair's_order": {"agree": 1, "disagree": 0}, "mean_difference": 0.03, "mean_absolute_difference_as_percent_of_the_mean_size": 92.3, "mean_absolute_difference_in_changes_between_members_as_percent_of_their_mean_size": 133.3}, "RPBE against r²SCAN+rVV10": {"on_each_member's_sign": {"agree": 1, "disagree": 0, "too_close_to_tell": 1}, "on_each_pair's_order": {"agree": 1, "disagree": 0}, "mean_difference": 0.305, "mean_absolute_difference_as_percent_of_the_mean_size": 715.4, "mean_absolute_difference_in_changes_between_members_as_percent_of_their_mean_size": 1033.3}}}, {"quantity": "the adsorption energy, in eV", "methods_and_checks": ["Plane-wave PAW DFT on slabs in VASP 6.6.1, with no zero-point terms. A learned potential proposed the structures, r²SCAN+rVV10 converged them, and any other method is a single point on those. This sort of step missed our check against measurements. Against 4 measured apparent activation energies, of silanes with silica's OH and of water with Al–CH₃, with zero-point terms added, r²SCAN+rVV10 was off by 0.27 eV on average (31% of their mean size), and too low in 2. On the same structures the error was 0.26 eV (30%) in HSE06-D3(BJ), 0.28 eV (33%) in rev-vdW-DF2, 0.48 eV (56%) in RPBE. Of 5 differences over 0.3 eV between those cases, r²SCAN+rVV10 had the right sign in 3, and was off by 0.45 eV (55%) on average. One reference was measured in supercritical CO₂, and one is our slope through two measured rates. No barrier of a metal precursor, or on a nitride, was checked. As a rough test of energies, one molecule's ligand exchanges in r²SCAN+rVV10 released this share of a whole cycle's measured heat, which includes the film's condensation: 72% for Al₂O₃. These checks, and any counts of repeated searches, are from calculations in our DFT code, another code. On our DFT code's structures for 81 cases, VASP's barriers and energies differed from that code's by a mean 0.016 eV in r²SCAN+rVV10 (1.4% of their mean size), by 0.009 eV or less in HSE06-D3(BJ) and RPBE (under 1%), and by 0.031 eV in rev-vdW-DF2 (3%). In the 38 quickest of 64 cases that were repeated whole, r²SCAN+rVV10's values differed by a median 0.013 eV (1%). But three of those searches ended with another path or site, and had values up to fourfold, or 1.5 eV, apart. RPBE has no dispersion term, so can put a state that dispersion binds, as it does a large adsorbed molecule, far too high. The methods' agreement is therefore also counted without it."], "members": [{"member": "SiH(NMe₂)₃", "note": "Its own record lists a doubt. It lies at whichever site of one amorphous patch its own search chose, so a difference from another member can be that of their sites.", "r²SCAN+rVV10": -0.8, "HSE06-D3(BJ)": -0.74, "rev-vdW-DF2": -0.73, "RPBE": -0.35}, {"member": "SiMe₂(NMe₂)₂", "note": "Its own record lists a doubt. It lies at whichever site of one amorphous patch its own search chose, so a difference from another member can be that of their sites.", "r²SCAN+rVV10": -0.75, "HSE06-D3(BJ)": -0.65, "rev-vdW-DF2": -0.69, "RPBE": -0.23}], "agreement": {"margin": 0.03, "all methods but RPBE": {"on_each_member's_sign": {"agree": 2, "disagree": 0}, "on_each_pair's_order": {"agree": 1, "disagree": 0}}, "all methods": {"on_each_member's_sign": {"agree": 2, "disagree": 0}, "on_each_pair's_order": {"agree": 1, "disagree": 0}}, "HSE06-D3(BJ) against r²SCAN+rVV10": {"on_each_member's_sign": {"agree": 2, "disagree": 0}, "on_each_pair's_order": {"agree": 1, "disagree": 0}, "mean_difference": 0.08, "mean_absolute_difference_as_percent_of_the_mean_size": 10.3, "mean_absolute_difference_in_changes_between_members_as_percent_of_their_mean_size": 80.0}, "rev-vdW-DF2 against r²SCAN+rVV10": {"on_each_member's_sign": {"agree": 2, "disagree": 0}, "on_each_pair's_order": {"agree": 1, "disagree": 0}, "mean_difference": 0.065, "mean_absolute_difference_as_percent_of_the_mean_size": 8.4, "mean_absolute_difference_in_changes_between_members_as_percent_of_their_mean_size": 20.0}, "RPBE against r²SCAN+rVV10": {"on_each_member's_sign": {"agree": 2, "disagree": 0}, "on_each_pair's_order": {"agree": 1, "disagree": 0}, "mean_difference": 0.485, "mean_absolute_difference_as_percent_of_the_mean_size": 62.6, "mean_absolute_difference_in_changes_between_members_as_percent_of_their_mean_size": 140.0}}}, {"quantity": "the reaction energy, in eV", "methods_and_checks": ["Plane-wave PAW DFT on slabs in VASP 6.6.1, with no zero-point terms. A learned potential proposed the structures, r²SCAN+rVV10 converged them, and any other method is a single point on those. This sort of step missed our check against measurements. Against 4 measured apparent activation energies, of silanes with silica's OH and of water with Al–CH₃, with zero-point terms added, r²SCAN+rVV10 was off by 0.27 eV on average (31% of their mean size), and too low in 2. On the same structures the error was 0.26 eV (30%) in HSE06-D3(BJ), 0.28 eV (33%) in rev-vdW-DF2, 0.48 eV (56%) in RPBE. Of 5 differences over 0.3 eV between those cases, r²SCAN+rVV10 had the right sign in 3, and was off by 0.45 eV (55%) on average. One reference was measured in supercritical CO₂, and one is our slope through two measured rates. No barrier of a metal precursor, or on a nitride, was checked. As a rough test of energies, one molecule's ligand exchanges in r²SCAN+rVV10 released this share of a whole cycle's measured heat, which includes the film's condensation: 72% for Al₂O₃. These checks, and any counts of repeated searches, are from calculations in our DFT code, another code. On our DFT code's structures for 81 cases, VASP's barriers and energies differed from that code's by a mean 0.016 eV in r²SCAN+rVV10 (1.4% of their mean size), by 0.009 eV or less in HSE06-D3(BJ) and RPBE (under 1%), and by 0.031 eV in rev-vdW-DF2 (3%). In the 38 quickest of 64 cases that were repeated whole, r²SCAN+rVV10's values differed by a median 0.013 eV (1%). But three of those searches ended with another path or site, and had values up to fourfold, or 1.5 eV, apart. RPBE has no dispersion term, so can put a state that dispersion binds, as it does a large adsorbed molecule, far too high. The methods' agreement is therefore also counted without it."], "members": [{"member": "SiH(NMe₂)₃", "note": "Its own record lists a doubt. In RPBE another of its products lies lower. It lies at whichever site of one amorphous patch its own search chose, so a difference from another member can be that of their sites.", "r²SCAN+rVV10": -0.43, "HSE06-D3(BJ)": -0.48, "rev-vdW-DF2": -0.48, "RPBE": -1.31}, {"member": "SiMe₂(NMe₂)₂", "note": "Its own record lists a doubt. It lies at whichever site of one amorphous patch its own search chose, so a difference from another member can be that of their sites.", "r²SCAN+rVV10": -0.49, "HSE06-D3(BJ)": -0.4, "rev-vdW-DF2": -0.37, "RPBE": -0.71}], "agreement": {"margin": 0.03, "all methods but RPBE": {"on_each_member's_sign": {"agree": 2, "disagree": 0}, "on_each_pair's_order": {"agree": 0, "disagree": 1}}, "all methods": {"on_each_member's_sign": {"agree": 2, "disagree": 0}, "on_each_pair's_order": {"agree": 0, "disagree": 1}}, "HSE06-D3(BJ) against r²SCAN+rVV10": {"on_each_member's_sign": {"agree": 2, "disagree": 0}, "on_each_pair's_order": {"agree": 0, "disagree": 1}, "mean_difference": 0.02, "mean_absolute_difference_as_percent_of_the_mean_size": 15.2, "mean_absolute_difference_in_changes_between_members_as_percent_of_their_mean_size": 233.3}, "rev-vdW-DF2 against r²SCAN+rVV10": {"on_each_member's_sign": {"agree": 2, "disagree": 0}, "on_each_pair's_order": {"agree": 0, "disagree": 1}, "mean_difference": 0.035, "mean_absolute_difference_as_percent_of_the_mean_size": 18.5, "mean_absolute_difference_in_changes_between_members_as_percent_of_their_mean_size": 283.3}, "RPBE against r²SCAN+rVV10": {"on_each_member's_sign": {"agree": 2, "disagree": 0}, "on_each_pair's_order": {"agree": 0, "disagree": 1}, "mean_difference": -0.55, "mean_absolute_difference_as_percent_of_the_mean_size": 119.6, "mean_absolute_difference_in_changes_between_members_as_percent_of_their_mean_size": 1100.0}}}]}